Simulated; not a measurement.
{"formula": "CaIrGaAl", "space_group": "C2/m", "property": "relaxed structure and formation energy", "method": {"name": "r²SCAN", "program": "dft", "known_error": "On alloys and other crystals with few anions or none in our tests, it missed measured formation enthalpies by 0.05 eV per atom and volumes by 1.5% on average. Its competing phases and elements may have used any of our builds. Put on one zero, their energies agreed within 0.13 meV per atom in nine of ten, but about one magnetic run in fifty ended in another state."}, "notes": ["A learned potential took the relaxation's first steps, and DFT finished it. No distortion of lower symmetry was looked for, except any that an order of spins or orbitals brings, so the crystal may be unstable against one.", "The values with spin–orbit coupling rest on a further run, with no atom moved. All the others leave it out.", "The hull is built from a list of measured and predicted phases of these elements, in the same method. Most of those were relaxed by a learned potential and then loosely by DFT, which in a few left the potential's cell as it was.", "In our tests the cohesive energies of 22 transition metals missed by 0.4 eV per atom on average, and a compound carries its elements' errors in proportion.", "The states at the Fermi level are averaged over about 0.1 eV.", "The formation energy is relative to fcc Ca, fcc Ir, α-Ga and fcc Al.", "Our list of phases has no other structure of this formula, so none was compared."], "values": {"formation_energy_eV_per_atom": -0.722, "energy_above_hull_meV_per_atom": 64, "cohesive_energy_eV_per_atom": 4.63, "band_gap_eV": 0.0, "states_at_fermi_level_per_eV_per_atom": 0.47, "unenhanced_sommerfeld_coefficient_mJ_per_K2_per_mol_of_atoms": 1.1, "density_g_per_cm3": 6.94, "volume_Å3_per_atom": 19.69, "magnetic_order": "none", "formation_energy_with_spin_orbit_eV_per_atom": -0.713, "band_gap_with_spin_orbit_eV": 0.0, "states_at_fermi_level_with_spin_orbit_per_eV_per_atom": 0.46, "dimensions_of_bonding": 3, "is_polar": false, "nearest_neighbours_Å": {"Ir–Al": 2.5, "Ir–Ga": 2.56, "Ca–Ir": 2.91}, "neighbours": {"Ca": "3 Ir (1 at 2.91 and 2 at 3.17 Å), 5 Ga (2 at 3.16, 1 at 3.26 and 2 at 3.41 Å), 5 Al (1 at 3.17, 2 at 3.31 and 2 at 3.51 Å) and 1 Ca at 3.72 Å", "Ir": "3 Al (1 at 2.50 and 2 at 2.53 Å), 3 Ga (1 at 2.56 and 2 at 2.57 Å) and 3 Ca (1 at 2.91 and 2 at 3.17 Å)", "Ga": "3 Ir (1 at 2.56 and 2 at 2.57 Å), 1 Al at 2.74 Å, 2 Ga at 2.95 Å and 5 Ca (2 at 3.16, 1 at 3.26 and 2 at 3.41 Å)", "Al": "3 Ir (1 at 2.50 and 2 at 2.53 Å), 1 Ga at 2.74 Å, 2 Al at 2.77 Å and 5 Ca (1 at 3.17, 2 at 3.31 and 2 at 3.51 Å)"}, "lowest_mixture_of_other_formulas": [{"formula": "IrAl", "space_group": "Pm-3m", "share_of_atoms": 0.5, "formation_energy_eV_per_atom": -1.037, "structure_is_from": "the Materials Project"}, {"formula": "CaGa", "space_group": "Cmcm", "share_of_atoms": 0.5, "formation_energy_eV_per_atom": -0.534, "structure_is_from": "the Materials Project"}], "energy_above_that_mixture_meV_per_atom": 64}, "structure": {"cell": {"a": 10.598, "b": 4.167, "c": 7.135, "beta": 90.69}, "sites": [["Ca", "4i", 0.0593, 0, 0.256], ["Ir", "4i", 0.2157, 0, 0.7489], ["Ga", "4i", 0.3406, 0, 0.4447], ["Al", "4i", 0.3264, 0, 0.0605]], "relaxed_in": "r²SCAN", "before_relaxation": {"source": "a calculated one from the Open Quantum Materials Database", "space_group": "C2/m", "cell": {"a": 10.534, "b": 4.191, "c": 7.153, "beta": 90.57}, "sites": [["Ca", "4i", 0.0627, 0, 0.2537], ["Ir", "4i", 0.2149, 0, 0.7496], ["Ga", "4i", 0.3471, 0, 0.4455], ["Al", "4i", 0.3331, 0, 0.0584]]}}, "notes_on_the_results": {"notes": ["No lower state came from starting with parallel or opposed spins."]}, "run_times": {"relaxation_and_ground_state": ["The learned potential PET-MAD, first guess at the structure, which DFT may not use (8 atoms): 10 s on 4 vCPUs (AMD EPYC).", "r²SCAN single point, 7 runs (8 atoms): from 12 s (225 k-points, light settings) to 30 s (225 k-points, spin-polarised, light settings) on 4 vCPUs (AMD EPYC), summing to 2.1 min.", "r²SCAN single point, 5 runs: from 7 s to 13 s (both of those: 16 atoms, 120 k-points, spin-polarised, light settings) on 16 vCPUs (AMD EPYC), summing to 54 s.", "r²SCAN relaxation, 2 runs (8 atoms): 16 s (240 k-points, 7 steps) and 20 s (576 k-points, 5 steps) on 16 vCPUs (AMD EPYC).", "r²SCAN single point with band energies (8 atoms, 288 k-points, bands at 377 k-points): 11 s on 16 vCPUs (AMD EPYC).", "r²SCAN single point with density of states (8 atoms, 108 k-points, 864-point k-mesh for the density of states): 9 s on 16 vCPUs (AMD EPYC).", "r²SCAN+SOC single point with density of states (8 atoms, 108 k-points, 864-point k-mesh for the density of states): 24 s on 16 vCPUs (AMD EPYC).", "Together these used 45 vCPU-minutes."]}}